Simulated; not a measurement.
{"material": "Pd(111) on TaN-ended Ta₂N(10−11) (ε-Fe₂N structure)", "family": "metal films on ceramics with which they would react", "design": {"metal": "Pd(111)", "substrate": "Ta2N(10-11):TaN"}, "interface": "Pd(111) on TaN-ended Ta₂N(10−11) (ε-Fe₂N structure)", "metal_structure": "fcc", "model": "A clean film on a clean face, at 0 K. It is strained to a common cell with at least six of its atoms to a layer, and never to a smaller one or a multiple of that, even where the two lattices match, so it usually meets the face at many different sites. The work of adhesion is the work to part them, or twice the metal's surface energy if that is less. The contact angle follows from it by the Young–Dupré equation.", "method": "r²SCAN+rVV10 with PAW at 450 eV, in the DFT code. The learned potential PET-MAD searched for the face's reconstruction and the film's placing, and DFT relaxed the lowest that it found, with the ceramic's lower half held and the film's outer layers rigid. There is no dipole correction. The metal's surface energy is for the film's own strain, by r²SCAN+rVV10, with its own PAW datasets and a smooth cutoff centred on 390 eV. The crystal was strained in the plane as the film is, and its planes' spacing was relaxed. A slab of eight such planes, with one cell in the plane and so no room to reconstruct, was relaxed along its normal, and counted from that crystal. Left free, its planes had moved sideways by under 0.5 Å. With no strain that method gives 1.90 J/m², against 1.89 at 450 eV in the DFT code. Each material's crystal, the ceramic's surface energy and an insulator's band edges were calculated once beforehand, and aren't among this design's timed runs. The crystals and edges are from the DFT code, and a surface energy whose method isn't given above is from the DFT code.", "check_against_measurements": {"summary": "This method failed its check. On 45 pairs that would react, changes in the work of adhesion were 1.3 J/m² from those of liquid drops, mostly read at second hand, where 0.45 was allowed and predicting none gives 0.94. Under half of the large changes had the right sign. The drops' works were divided by 0.78, for temperature. A real drop lies on the products of its reaction, while this film lies on the unreacted crystal. The angle was not scored, and the height and any barrier are unchecked.", "properties": {}}, "warnings": ["This face's ending names its highest atoms, or an ionic crystal's highest cation, which needn't make up its whole outer plane."], "caution": "Some of these results are doubtful; see the notes after them.", "work_of_adhesion_J_per_m2": 3.5, "work_to_part_J_per_m2": 3.5, "work_to_part_before_sides_relax_J_per_m2": 4.29, "work_to_part_by_PET_MAD_J_per_m2": 3.12, "given_back_as_sides_relax_J_per_m2": {"film": 0.28, "ceramic": 0.52}, "contact_angle_degrees": 8, "metal_surface_energy_J_per_m2": 1.76, "ceramic_surface_energy_mean_of_both_faces_J_per_m2": 3.28, "first_layer_above_highest_ceramic_atom_angstrom": 1.88, "first_layer_to_nearest_ceramic_atom": {"Pd–Ta": {"least_angstrom": 2.48, "mean_angstrom": 2.73, "film_atoms": 12, "film_atoms_near_the_least": 9, "near_means_within_angstrom": 0.35}, "Pd–N": {"least_angstrom": 2.23, "mean_angstrom": 2.97, "film_atoms": 12, "film_atoms_near_the_least": 2, "near_means_within_angstrom": 0.35}}, "in_the_top_angstrom_of_a_cell_of_the_bare_face": "2 N and 2 Ta", "area_angstrom2": 70.9, "film_principal_strains": [-0.0408, -0.0605], "angle_as_laid_between_film_shortest_in_plane_bond_and_face_shortest_repeat_degrees": 0.0, "k_mesh": [5, 2, 1], "crystals": ["Ta₂N is indexed in P-31m, with a = 5.279 Å, c = 4.921 Å, as DFT relaxed it. It started from the Materials Project's entry mp-1079438, which PET-MAD relaxed first."], "structure_relaxed_by_PET_MAD": {"cell_angstrom": [[1.931, 4.913, 0.0], [-12.503, 4.913, 0.0], [0.0, 0.0, 29.283]], "elements": ["Ta", "Ta", "Ta", "Ta", "Ta", "Ta", "N", "N", "Ta", "Ta", "N", "N", "Ta", "Ta", "N", "N", "Ta", "Ta", "Ta", "Ta", "Ta", "Ta", "Ta", "Ta", "N", "N", "Ta", "Ta", "N", "N", "Ta", "Ta", "N", "N", "Ta", "Ta", "Ta", "Ta", "Ta", "Ta", "Ta", "Ta", "N", "N", "Ta", "Ta", "N", "N", "Ta", "Ta", "N", "N", "Ta", "Ta", "Pd", "Pd", "Pd", "Pd", "Pd", "Pd", "Pd", "Pd", "Pd", "Pd", "Pd", "Pd", "Pd", "Pd", "Pd", "Pd", "Pd", "Pd", "Pd", "Pd", "Pd", "Pd", "Pd", "Pd", "Pd", "Pd", "Pd", "Pd", "Pd", "Pd", "Pd", "Pd", "Pd", "Pd", "Pd", "Pd", "Pd", "Pd", "Pd", "Pd", "Pd", "Pd", "Pd", "Pd", "Pd", "Pd", "Pd", "Pd"], "positions_angstrom": [[-0.209, 1.63, 5.5], [-5.495, 6.543, 5.5], [-2.83, 2.124, 5.998], [-8.116, 7.037, 5.998], [-5.138, 3.947, 6.497], [-10.424, 8.86, 6.497], [-3.08, 4.065, 6.634], [-10.296, 4.065, 6.634], [-0.985, 4.128, 6.986], [-8.202, 4.128, 6.986], [0.511, 2.659, 7.172], [-6.705, 2.659, 7.172], [-3.323, 6.01, 7.468], [-10.539, 6.01, 7.468], [-1.179, 6.126, 7.834], [-8.396, 6.126, 7.834], [-0.962, 1.324, 8.128], [-6.248, 6.237, 8.128], [-3.303, 3.172, 8.697], [-8.588, 8.086, 8.697], [0.963, 3.393, 9.16], [-6.253, 3.393, 9.16], [-1.378, 5.267, 9.782], [-8.595, 5.267, 9.782], [-1.171, 0.46, 10.05], [-6.457, 5.374, 10.05], [-4.312, 5.492, 10.334], [-11.53, 5.485, 10.32], [-2.828, 3.973, 10.641], [-10.036, 3.967, 10.629], [-1.375, 2.418, 10.959], [-6.644, 7.334, 10.977], [0.768, 2.495, 11.176], [-4.518, 7.417, 11.211], [-4.32, 2.665, 11.452], [-9.601, 7.58, 11.423], [0.58, 4.449, 11.975], [-6.614, 4.478, 12.006], [-2.409, 4.763, 12.606], [-9.623, 4.773, 12.584], [0.598, 1.579, 13.2], [-4.676, 6.544, 13.267], [-2.526, 6.729, 13.443], [-9.746, 6.729, 13.386], [-2.345, 1.762, 13.708], [-7.635, 6.698, 13.754], [1.076, 5.142, 13.876], [-6.136, 5.188, 13.947], [-4.614, 3.727, 14.356], [-9.917, 8.594, 14.359], [-2.49, 3.713, 14.403], [-7.808, 8.695, 14.399], [-0.477, 3.913, 14.736], [-7.71, 3.923, 14.683], [-7.606, 4.757, 17.028], [-6.658, 7.172, 16.698], [-9.218, 6.792, 16.454], [-11.793, 6.459, 15.933], [-8.269, 9.279, 16.575], [-10.844, 8.836, 16.798], [-13.371, 8.314, 17.153], [-15.946, 7.962, 16.734], [-12.412, 10.857, 16.545], [-14.953, 10.409, 16.662], [-5.038, 5.11, 16.674], [-4.097, 7.542, 16.392], [-6.194, 4.195, 19.2], [-5.25, 6.665, 19.076], [-7.827, 6.274, 19.211], [-10.375, 5.855, 18.912], [-6.863, 8.707, 19.205], [-9.4, 8.314, 19.089], [-11.933, 7.884, 19.28], [-14.575, 7.457, 19.274], [-11.005, 10.377, 19.045], [-13.58, 9.951, 19.208], [-16.146, 9.524, 19.113], [-15.204, 11.975, 19.053], [-4.802, 3.658, 21.537], [-3.836, 6.114, 21.537], [-6.403, 5.705, 21.537], [-8.969, 5.295, 21.537], [-5.437, 8.161, 21.537], [-8.004, 7.752, 21.537], [-10.57, 7.342, 21.537], [-13.137, 6.933, 21.537], [-9.605, 9.799, 21.537], [-12.171, 9.39, 21.537], [-14.738, 8.98, 21.537], [-13.772, 11.437, 21.537], [-7.58, 4.749, 23.783], [-6.615, 7.206, 23.783], [-9.181, 6.797, 23.783], [-11.748, 6.387, 23.783], [-8.216, 9.253, 23.783], [-10.782, 8.844, 23.783], [-13.349, 8.434, 23.783], [-15.915, 8.025, 23.783], [-12.383, 10.891, 23.783], [-14.95, 10.481, 23.783], [-5.014, 5.159, 23.783], [-4.048, 7.615, 23.783]]}, "structure_relaxed_by_DFT": {"cell_angstrom": [[1.931, 4.913, 0.0], [-12.503, 4.913, 0.0], [0.0, 0.0, 29.283]], "elements": ["Ta", "Ta", "Ta", "Ta", "Ta", "Ta", "N", "N", "Ta", "Ta", "N", "N", "Ta", "Ta", "N", "N", "Ta", "Ta", "Ta", "Ta", "Ta", "Ta", "Ta", "Ta", "N", "N", "Ta", "Ta", "N", "N", "Ta", "Ta", "N", "N", "Ta", "Ta", "Ta", "Ta", "Ta", "Ta", "Ta", "Ta", "N", "N", "Ta", "Ta", "N", "N", "Ta", "Ta", "N", "N", "Ta", "Ta", "Pd", "Pd", "Pd", "Pd", "Pd", "Pd", "Pd", "Pd", "Pd", "Pd", "Pd", "Pd", "Pd", "Pd", "Pd", "Pd", "Pd", "Pd", "Pd", "Pd", "Pd", "Pd", "Pd", "Pd", "Pd", "Pd", "Pd", "Pd", "Pd", "Pd", "Pd", "Pd", "Pd", "Pd", "Pd", "Pd", "Pd", "Pd", "Pd", "Pd", "Pd", "Pd", "Pd", "Pd", "Pd", "Pd", "Pd", "Pd"], "positions_angstrom": [[-0.209, 1.63, 5.5], [-5.495, 6.543, 5.5], [-2.83, 2.124, 5.998], [-8.116, 7.037, 5.998], [-5.138, 3.947, 6.497], [-10.424, 8.86, 6.497], [-3.08, 4.065, 6.634], [-10.296, 4.065, 6.634], [-0.985, 4.128, 6.986], [-8.202, 4.128, 6.986], [0.511, 2.659, 7.172], [-6.705, 2.659, 7.172], [-3.323, 6.01, 7.468], [-10.539, 6.01, 7.468], [-1.179, 6.126, 7.834], [-8.396, 6.126, 7.834], [-0.962, 1.324, 8.128], [-6.248, 6.237, 8.128], [-3.303, 3.172, 8.697], [-8.588, 8.086, 8.697], [0.963, 3.393, 9.16], [-6.253, 3.393, 9.16], [-1.378, 5.267, 9.782], [-8.595, 5.267, 9.782], [-1.171, 0.46, 10.05], [-6.457, 5.374, 10.05], [-4.309, 5.488, 10.309], [-11.527, 5.482, 10.292], [-2.838, 3.958, 10.618], [-10.052, 3.954, 10.609], [-1.378, 2.416, 10.954], [-6.654, 7.329, 10.969], [0.755, 2.489, 11.164], [-4.532, 7.407, 11.193], [-4.326, 2.643, 11.421], [-9.605, 7.552, 11.406], [0.567, 4.44, 11.957], [-6.635, 4.464, 11.978], [-2.441, 4.737, 12.591], [-9.645, 4.747, 12.562], [0.596, 1.578, 13.185], [-4.691, 6.53, 13.231], [-2.545, 6.698, 13.404], [-9.762, 6.696, 13.356], [-2.358, 1.766, 13.645], [-7.653, 6.692, 13.717], [1.073, 5.146, 13.844], [-6.148, 5.178, 13.905], [-4.648, 3.698, 14.299], [-9.946, 8.577, 14.295], [-2.504, 3.69, 14.387], [-7.83, 8.676, 14.383], [-0.489, 3.919, 14.702], [-7.727, 3.911, 14.652], [-7.606, 4.773, 16.974], [-6.655, 7.183, 16.667], [-9.2, 6.797, 16.37], [-11.788, 6.465, 15.882], [-8.264, 9.281, 16.49], [-10.837, 8.838, 16.741], [-13.361, 8.325, 17.097], [-15.936, 7.97, 16.661], [-12.407, 10.861, 16.499], [-14.947, 10.414, 16.597], [-5.03, 5.119, 16.6], [-4.095, 7.561, 16.372], [-6.19, 4.201, 19.122], [-5.249, 6.67, 19.004], [-7.834, 6.283, 19.152], [-10.376, 5.864, 18.762], [-6.867, 8.718, 19.138], [-9.396, 8.324, 19.008], [-11.926, 7.886, 19.214], [-14.575, 7.467, 19.2], [-11.002, 10.384, 18.964], [-13.58, 9.964, 19.13], [-16.143, 9.534, 19.031], [-15.202, 11.984, 18.953], [-4.798, 3.658, 21.452], [-3.832, 6.115, 21.452], [-6.399, 5.706, 21.452], [-8.965, 5.296, 21.452], [-5.433, 8.162, 21.452], [-8.0, 7.753, 21.452], [-10.566, 7.343, 21.452], [-13.133, 6.934, 21.452], [-9.601, 9.8, 21.452], [-12.167, 9.39, 21.452], [-14.734, 8.981, 21.452], [-13.768, 11.438, 21.452], [-7.576, 4.75, 23.699], [-6.611, 7.207, 23.699], [-9.177, 6.797, 23.699], [-11.744, 6.388, 23.699], [-8.212, 9.254, 23.699], [-10.778, 8.844, 23.699], [-13.345, 8.435, 23.699], [-15.911, 8.026, 23.699], [-12.379, 10.892, 23.699], [-14.946, 10.482, 23.699], [-5.01, 5.16, 23.699], [-4.044, 7.616, 23.699]]}, "notes_on_the_results": {"warnings": ["To fit the cell, the film's area is reduced by over 5%. The metal's surface energy is that strained film's. The comparison with measurements used unstrained ones, so it doesn't test this one.", "The work to part, the contact angle and any cap on the work of adhesion are the strained film's too. A thick film or a drop would shed the strain, and its values would need a less strained cell.", "By PET-MAD's energies of known phases, these two would react, by 0.24 eV an atom. This is their contact before any new phase has grown."]}, "run_times": ["search of a film's placings with PET-MAD (102 atoms): 89 s on 16 vCPUs (AMD EPYC).", "r²SCAN+rVV10 relaxation of a slab, 5 runs (48 to 102 atoms): 77 to 900 s each on 16 vCPUs (AMD EPYC, Intel Xeon).", "r²SCAN+rVV10 relaxation of a metal's crystal and slab, 4 runs (8 atoms): 13 to 84 s each on 16 vCPUs (AMD EPYC, Intel Xeon)."]}